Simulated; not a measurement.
{"formula": "HoB2", "space_group": "P6/mmm", "property": "formation and cohesive energy", "units": {"formation energy": "eV per atom"}, "notes": ["The measured volume is a single paper's, mostly at room temperature, and other papers' can differ from it by 1 or 2%.", "These energies are for 0 K, without zero-point motion, and without spin–orbit coupling unless their method names it.", "The starting structure is a measured one from the Crystallography Open Database, with 3 atoms in the primitive cell.", "Our PAW files hold the 4f electrons of Ho in the core, as those of a trivalent ion, so its 4f moments and levels are left out unless a method treats that shell by name.", "A method without structure_from relaxed the crystal itself. Its time sums all of its runs on this crystal, with any search of magnetic orders. A method with structure_from starts from that ground state, whose runs its time leaves out, and so does one with relaxed_again_from, which then relaxes the crystal by its own method. Runs on elements and free atoms, which many crystals share, are mostly left out too. Machines differ, so like runs' times can differ severalfold. K-points are counted before symmetry."], "calculated": {"learned potentials": [{"method": "MACE-MPA-0 (a learned potential that was trained on PBE), at its own relaxed structure and not DFT's", "program": "UPET 0.3.1; MACE 0.3.16; ASE 3.30", "values": {"formation energy": -0.611}, "vCPU_hours": 0.14, "longest_run": "The learned potentials MACE-MPA-0, PET-MAD, PET-OMat and PET-OMATPES, relaxation in each (12 atoms): 28 s on 4 vCPUs (AMD EPYC)", "time_is_shared_with": ["PET-OMat"]}, {"method": "PET-OMat (a learned potential that was trained on PBE), at its own relaxed structure and not DFT's", "program": "UPET 0.3.1; MACE 0.3.16; ASE 3.30", "values": {"formation energy": -0.594}, "vCPU_hours": 0.14, "longest_run": "The learned potentials MACE-MPA-0, PET-MAD, PET-OMat and PET-OMATPES, relaxation in each (12 atoms): 28 s on 4 vCPUs (AMD EPYC)", "time_is_shared_with": ["MACE-MPA-0"]}], "the local density approximation": [{"method": "LDA", "program": "our DFT code", "notes": ["Its PAW files were made for PBE, and in tests two programs' LDA formation energies typically differed by 0.01 eV per atom, and by 0.02 in oxides."], "values": {"formation energy": -0.665}, "volume_above_measured_percent": -4.4, "vCPU_hours": 0.019, "longest_run": "Our DFT code, LDA relaxation (3 atoms, 7,938 k-points, 5 steps): 8 s on 4 vCPUs (AMD EPYC)"}], "GGAs": [{"method": "AM05", "program": "VASP 6.6.1", "values": {"formation energy": -0.644}, "volume_above_measured_percent": -2.2}, {"method": "BLYP", "program": "our DFT code", "values": {"formation energy": -0.539}, "volume_above_measured_percent": 3.5, "vCPU_hours": 0.02, "longest_run": "Our DFT code, BLYP relaxation (3 atoms, 6,800 k-points, 5 steps): 8 s on 4 vCPUs (AMD EPYC)"}, {"method": "PBE", "program": "VASP 6.6.1", "values": {"formation energy": -0.595}, "volume_above_measured_percent": 0.6}, {"method": "PBE", "program": "our DFT code", "values": {"formation energy": -0.597}, "volume_above_measured_percent": 0.5, "vCPU_hours": 0.019, "longest_run": "Our DFT code, PBE relaxation (3 atoms, 6,800 k-points, 5 steps): 8 s on 4 vCPUs (AMD EPYC)"}, {"method": "PBEsol", "program": "our DFT code", "values": {"formation energy": -0.656}, "volume_above_measured_percent": -2.0, "vCPU_hours": 0.02, "longest_run": "Our DFT code, PBEsol relaxation (3 atoms, 7,200 k-points, 5 steps): 9 s on 4 vCPUs (AMD EPYC)"}, {"method": "PBEsol", "program": "VASP 6.6.1", "values": {"formation energy": -0.654}, "volume_above_measured_percent": -1.9}, {"method": "revPBE", "program": "our DFT code", "values": {"formation energy": -0.581}, "volume_above_measured_percent": 2.1, "vCPU_hours": 0.019, "longest_run": "Our DFT code, revPBE relaxation (3 atoms, 6,800 k-points, 5 steps): 8 s on 4 vCPUs (AMD EPYC)"}, {"method": "RPBE", "program": "our DFT code", "values": {"formation energy": -0.573}, "volume_above_measured_percent": 2.6, "vCPU_hours": 0.019, "longest_run": "Our DFT code, RPBE relaxation (3 atoms, 6,800 k-points, 5 steps): 8 s on 4 vCPUs (AMD EPYC)"}], "GGAs with dispersion forces": [{"method": "BEEF-vdW", "program": "VASP 6.6.1", "values": {"formation energy": -0.611}, "volume_above_measured_percent": 0.5}, {"method": "optB86b-vdW", "program": "VASP 6.6.1", "values": {"formation energy": -0.67}, "volume_above_measured_percent": -0.3}, {"method": "optB88-vdW", "program": "VASP 6.6.1", "values": {"formation energy": -0.646}, "volume_above_measured_percent": 0.6}, {"method": "PBE+D3", "program": "our DFT code", "values": {"formation energy": -0.659}, "volume_above_measured_percent": -2.0, "vCPU_hours": 0.02, "longest_run": "Our DFT code, PBE+D3 relaxation (3 atoms, 7,200 k-points, 5 steps): 8 s on 4 vCPUs (AMD EPYC)"}, {"method": "rev-vdW-DF2", "program": "VASP 6.6.1", "values": {"formation energy": -0.657}, "volume_above_measured_percent": -0.5}, {"method": "revPBE+D3", "program": "our DFT code", "values": {"formation energy": -0.69}, "volume_above_measured_percent": -2.7, "vCPU_hours": 0.021, "longest_run": "Our DFT code, revPBE+D3 relaxation (3 atoms, 7,200 k-points, 5 steps): 8 s on 4 vCPUs (AMD EPYC)"}, {"method": "rVV10", "program": "VASP 6.6.1", "values": {"formation energy": -0.54}, "volume_above_measured_percent": 1.7}, {"method": "vdW-DF-cx", "program": "VASP 6.6.1", "values": {"formation energy": -0.695}, "volume_above_measured_percent": -0.7}, {"method": "vdW-DF2", "program": "VASP 6.6.1", "values": {"formation energy": -0.489}, "volume_above_measured_percent": 4.6}, {"method": "vdW-DF3-opt2", "program": "VASP 6.6.1", "values": {"formation energy": -0.661}, "volume_above_measured_percent": -0.9}, {"method": "BEEF-vdW, with its ensemble's spread", "program": "VASP 6.6.1", "relaxed_again_from": "r²SCAN", "uncertainty_of_the_calculation": {"formation energy": 0.08}, "values": {"formation energy": -0.611}}], "meta-GGAs": [{"method": "LAK", "program": "VASP 6.6.1", "values": {"formation energy": -0.598}, "volume_above_measured_percent": 1.9}, {"method": "MS2", "program": "VASP 6.6.1", "values": {"formation energy": -0.615}, "volume_above_measured_percent": -1.9}, {"method": "revTPSS", "program": "VASP 6.6.1", "notes": ["In our tests this functional took one or more elements, which it isn't run on, to energies that seem too low by over 0.1 eV per atom. A compound could do the same."], "values": {"formation energy": -0.671}, "volume_above_measured_percent": -1.4}, {"method": "r²SCAN", "program": "our DFT code", "values": {}, "volume_above_measured_percent": 0.2, "vCPU_hours": 0.031, "longest_run": "Our DFT code, r²SCAN relaxation (3 atoms, 6,800 k-points, 7 steps): 9 s on 4 vCPUs (AMD EPYC)"}, {"method": "r²SCAN", "program": "VASP 6.6.1", "values": {}, "volume_above_measured_percent": 0.4}, {"method": "r²SCAN+D3", "program": "our DFT code", "values": {"formation energy": -0.71}, "volume_above_measured_percent": -0.9, "vCPU_hours": 0.031, "longest_run": "Our DFT code, r²SCAN+D3 relaxation (3 atoms, 7,200 k-points, 7 steps): 8 s on 4 vCPUs (AMD EPYC)"}, {"method": "r²SCAN+D4", "program": "our DFT code", "values": {"formation energy": -0.711}, "volume_above_measured_percent": -0.7, "vCPU_hours": 0.031, "longest_run": "Our DFT code, r²SCAN+D4 relaxation (3 atoms, 7,200 k-points, 7 steps): 9 s on 4 vCPUs (AMD EPYC)"}, {"method": "r²SCAN+rVV10", "program": "our DFT code", "values": {}, "volume_above_measured_percent": -0.4, "vCPU_hours": 0.052, "longest_run": "Our DFT code, r²SCAN+rVV10 relaxation (3 atoms, 6,800 k-points, 6 steps): 7 s on 16 vCPUs (Intel Xeon)"}, {"method": "SCAN", "program": "VASP 6.6.1", "values": {"formation energy": -0.644}, "volume_above_measured_percent": -1.0}], "hybrid functionals": [{"method": "B3LYP", "program": "our DFT code", "values": {"formation energy": -0.592}, "volume_above_measured_percent": 1.8, "vCPU_hours": 0.42, "longest_run": "Our DFT code, B3LYP relaxation (3 atoms, 800 k-points, 6 steps): 86 s on 16 vCPUs (AMD EPYC)"}, {"method": "HSE06", "program": "our DFT code", "values": {"formation energy": -0.643}, "volume_above_measured_percent": -0.4, "vCPU_hours": 0.5, "longest_run": "Our DFT code, HSE06 relaxation (3 atoms, 800 k-points, 6 steps): 1.8 min on 16 vCPUs (Intel Xeon)"}, {"method": "HSE06+D3", "program": "our DFT code", "values": {"formation energy": -0.747}, "volume_above_measured_percent": -3.6, "vCPU_hours": 0.38, "longest_run": "Our DFT code, HSE06+D3 relaxation (3 atoms, 800 k-points, 6 steps): 71 s on 16 vCPUs (AMD EPYC)"}, {"method": "HSEsol", "program": "our DFT code", "values": {"formation energy": -0.687}, "volume_above_measured_percent": -2.1, "vCPU_hours": 0.72, "longest_run": "Our DFT code, HSEsol relaxation (3 atoms, 800 k-points, 6 steps): 2.6 min on 16 vCPUs (AMD EPYC)"}, {"method": "PBE0", "program": "our DFT code", "values": {}, "volume_above_measured_percent": -0.4, "vCPU_hours": 0.35, "longest_run": "Our DFT code, PBE0 relaxation (3 atoms, 800 k-points, 6 steps): 72 s on 16 vCPUs (AMD EPYC)"}, {"method": "r²SCAN0", "program": "our DFT code", "values": {"formation energy": -0.678}, "volume_above_measured_percent": -0.5, "vCPU_hours": 0.99, "longest_run": "Our DFT code, r²SCAN0 relaxation (3 atoms, 800 k-points, 5 steps): 3.6 min on 16 vCPUs (Intel Xeon)"}, {"method": "r²SCANh", "program": "our DFT code", "values": {"formation energy": -0.682}, "volume_above_measured_percent": -0.1, "vCPU_hours": 0.39, "longest_run": "Our DFT code, r²SCANh relaxation (3 atoms, 800 k-points, 5 steps): 80 s on 16 vCPUs (AMD EPYC)"}], "the RPA": [{"method": "RPA", "program": "VASP 6.6.1", "structure_from": "r²SCAN", "uncertainty_of_the_calculation": {"formation energy": 0.06}, "notes": ["The RPA's orbitals, r²SCAN's and not PBEsol's, were chosen here partly because they matched measured energies and volumes slightly better, in tests that may have included this crystal."], "values": {"formation energy": -0.68}}]}, "without_a_value": [{"methods": ["HSE06 in VASP"], "why": "Our set-up doesn't run it."}, {"methods": ["r²SCAN in ABINIT"], "why": "Our set-up doesn't run it."}, {"methods": ["r²SCAN-L in VASP"], "why": "Our set-up doesn't run it."}, {"methods": ["OFR2 in VASP"], "why": "Our set-up doesn't run it."}, {"methods": ["AFQMC on cohesion, on r²SCAN in our DFT code"], "why": "Our set-up doesn't run it: AFQMC isn't set up for Ho, for want of an atomic dataset with which its Hartree–Fock and RPA parts are known to be sound."}, {"methods": ["diffusion Monte Carlo on cohesion, on r²SCAN in our DFT code"], "why": "Our set-up doesn't run it: This tool has no energy for a free atom of Ho."}]}